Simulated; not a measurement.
{"formula": "SrHgGa2Cl8", "space_group": "R-3", "property": "relaxed structure and formation energy", "method": {"name": "r²SCAN+rVV10", "program": "dft"}, "notes": ["The values with spin–orbit coupling rest on a further run, with no atom moved. All the others leave it out.", "The hull is built from a list of measured and predicted phases of these elements, in the same method. Most of those were relaxed by a learned potential and then loosely by DFT, which in a few left the potential's cell as it was.", "A label such as Cl1 counts that element's sites, in the structure's order.", "Our list of phases has no other structure of this formula, so none was compared.", "The gap of a halide in r²SCAN+rVV10 is typically 25 to 35% too narrow, by our tests."], "caution": "Some of these results are doubtful; see the notes after them.", "structure": {"cell": {"a": 6.529, "c": 27.624}, "sites": [["Sr", "3a", 0, 0, 0], ["Hg", "3b", 0, 0, 0.5], ["Ga", "6c", 0, 0, 0.2422], ["Cl", "6c", 0, 0, 0.1655], ["Cl", "18f", 0.0303, 0.3263, 0.2736]], "relaxed_in": "r²SCAN+rVV10", "before_relaxation": {"source": "a calculated one from the Alexandria database", "space_group": "R-3", "cell": {"a": 6.709, "c": 34.143}, "sites": [["Sr", "3a", 0, 0, 0], ["Hg", "3b", 0, 0, 0.5], ["Ga", "6c", 0, 0, 0.2582], ["Cl", "6c", 0, 0, 0.1958], ["Cl", "18f", 0.0158, 0.3166, 0.2831]]}}, "values": {"formation_energy_eV_per_atom": -1.616, "energy_above_hull_meV_per_atom": 70, "cohesive_energy_eV_per_atom": 3.22, "band_gap_eV": 2.89, "gap_is_direct": false, "least_direct_gap_eV": 3.08, "density_g_per_cm3": 3.47, "volume_Å3_per_atom": 28.33, "magnetic_order": "none", "formation_energy_with_spin_orbit_eV_per_atom": -1.608, "band_gap_with_spin_orbit_eV": 2.9, "least_direct_gap_with_spin_orbit_eV": 3.09, "dimensions_of_bonding": 3, "is_polar": false, "nearest_neighbours_Å": {"Ga–Cl": 2.12, "Sr–Cl": 2.91, "Hg–Cl": 3.63}, "neighbours": {"Sr": "6 Cl at 2.91 Å [SrCl₆ octahedron]", "Hg": "12 Cl (6 at 3.63 and 6 at 3.77 Å) [HgCl₁₂ cuboctahedron]", "Ga": "4 Cl (1 at 2.12 and 3 at 2.22 Å) [GaCl₄ tetrahedron, angles 106 to 113°]", "Cl1": "1 Ga at 2.12 Å and 3 Hg at 3.77 Å", "Cl2": "1 Ga at 2.22 Å, 1 Sr at 2.91 Å and 1 Hg at 3.63 Å"}, "lowest_mixture_of_other_formulas": [{"formula": "SrGa2Cl8", "space_group": "P2/c", "share_of_atoms": 0.917, "formation_energy_eV_per_atom": -1.839, "structure_is_by_analogy": true}, {"formula": "Hg", "share_of_atoms": 0.083}], "energy_above_that_mixture_meV_per_atom": 70}, "notes_on_the_results": {"notes": ["DFT reaches this structure both by itself and after a learned potential has taken the relaxation's first steps. No distortion of lower symmetry was looked for, except any that an order of spins or orbitals brings, so the crystal may be unstable against one.", "The crystal's relaxation moved far from the starting structure.", "Through its 6 Cl, Sr shares corners with 6 Hg and 6 Ga. Through its 12 Cl, Hg shares edges with 6 Hg and 6 Ga, and corners with 6 Sr. Through its 4 Cl, Ga shares edges with 3 Hg, and corners with 3 Sr.", "The crystal's strongest bonds, judged by their lengths, formed layers before its relaxation, and now form a three-dimensional network. A bond that joins them, Hg–Cl, has shortened from 4.57 to 3.63 Å.", "The formation energy is relative to fcc Sr (ferromagnetic in r²SCAN+rVV10, unlike the real metal; the moments lower that metal by about 8 meV per Sr atom), solid Hg, α-Ga and Cl₂ molecules.", "No moments survive from a start with parallel spins.", "The band gap is indirect, from the zone-boundary point k = (0.5, 0, 0.5) to Γ. The least direct gap lies at the zone-boundary point k = (0, 0.5, 1). Here k is in the reciprocal axes of the conventional cell."], "on_the_method": {"known_error": "On compounds with a large volume per atom in our tests, it missed measured formation enthalpies by 0.06 eV per atom and volumes by 1.7% on average. Its competing phases and elements may have used any of our builds. Put on one zero, their energies agreed within 0.13 meV per atom in nine of ten, but about one magnetic run in fifty ended in another state."}}, "run_times": {"relaxation_and_ground_state": ["The learned potential PET-MAD, first guess at the structure, which DFT may not use (12 atoms): 17 s on 4 vCPUs (Intel Xeon).", "r²SCAN+rVV10 single point, 3 runs (12 atoms): from 10 s (25 k-points) to 15 s (32 k-points, spin-polarised) on 4 vCPUs (Intel Xeon), summing to 38 s.", "r²SCAN+rVV10 relaxation, 2 runs (12 atoms): 8 s (196 k-points, 2 steps) and 20 s (32 k-points, 8 steps) on 16 vCPUs (Intel Xeon).", "r²SCAN+rVV10 relaxation, 2 runs (12 atoms): 17 s (25 k-points, 3 steps) and 20 s (16 k-points, 9 steps) on 4 vCPUs (Intel Xeon).", "r²SCAN+rVV10 single point with band energies, 2 runs (12 atoms, 32 k-points): 11 s (bands at 51 k-points) and 17 s (bands at 47 k-points) on 16 vCPUs (Intel Xeon).", "r²SCAN+rVV10+SOC single point with band energies (12 atoms, 25 k-points, bands at 6 k-points): 10 s on 16 vCPUs (Intel Xeon).", "Together these used 24 vCPU-minutes."]}}